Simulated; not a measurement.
{"formula": "KTcCl3", "space_group": "C2/c", "property": "lattice thermal conductivity", "of": {"temperature_K": 300}, "method": {"name": "harmonic phonons by finite displacements in r²SCAN+rVV10", "program": "Our DFT code for the forces and phonopy 4.13 for the interpolation, with our own scripts for the force constants and sums", "known_error": "In our tests of r²SCAN, 11 of 136 crystals with a measured structure had an imaginary mode, and in 7 crystals whose lowest mode was at 20i to 73i cm⁻¹, VASP's lay within 9 cm⁻¹ of it."}, "notes": ["Wavevectors q are in the reciprocal axes of the conventional cell.", "The remaining notes are on the crystal's structure and ground state.", "The gap of a halide in r²SCAN+rVV10 is typically 25 to 35% too narrow, by our tests."], "caution": "Some of these results are doubtful; see the notes after them.", "structure": {"cell": {"a": 8.258, "b": 13.81, "c": 8.631, "beta": 93.27}, "sites": [["K", "8f", 0.0433, 0.1658, 0.4901], ["Tc", "8f", 0.0921, 0.4498, 0.1761], ["Cl", "8f", 0.053, 0.3916, 0.5578], ["Cl", "8f", 0.1837, 0.0169, 0.1711], ["Cl", "8f", 0.221, 0.2938, 0.2082]], "relaxed_in": "r²SCAN+rVV10", "starting_structure": "a calculated one from the Materials Project"}, "values": {"conductivity_W_per_m_K": null}, "ground_state": {"method": "r²SCAN+rVV10", "program": "our DFT code", "energy_above_hull_meV_per_atom": 57, "magnetic_order": "none"}, "notes_on_the_results": {"notes": ["No conductivity was calculated, since the Boltzmann equation needs every phonon to be real.", "There are imaginary modes at 1 of the 7 wavevectors that were calculated. The lowest calculated mode is 16i cm⁻¹ at q = (1/3, 1, −1/3). It has 77% of its kinetic energy on Cl and 17% on Tc. Cl moves furthest. So the crystal would probably distort at 0 K, unless zero-point motion prevents it. Heat can make such a structure stable, which harmonic phonons can't show.", "The remaining notes are on the crystal's structure and ground state.", "The crystal's relaxation began in space group Cc with 20 atoms in the primitive cell, and ended within 0.03 Å of the higher symmetry of space group C2/c."]}, "run_times": {"this_property": ["Our DFT code, r²SCAN+rVV10 single point, 169 runs: from 16 s (20 atoms, 4×4×4 k-mesh) to 92 s (60 atoms, 18 k-points) on 16 vCPUs, summing to 2.4 h.", "Our DFT code, r²SCAN DFPT permittivity and Born charges with their ground state (20 atoms, 32 k-points, further k-points of its own for the field's response): 51 s on 16 vCPUs (Intel Xeon).", "phonopy, phonon spectrum and thermal properties from given force constants (20 atoms): 6 s on 4 vCPUs (AMD EPYC).", "phonopy, phonon density of states from given force constants (20 atoms): 2 s on 4 vCPUs (AMD EPYC).", "Together these used 38 vCPU-hours."]}}